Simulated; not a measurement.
{"material": "amorphous ZnSnO₃", "defect": "N in place of O", "method": "These results are calculated by density functional theory, in the hybrid HSE06 unless a key names another functional. The film is modelled by 6 periodic cells, with no surface, which were chosen from 8 for a low energy and a wide gap. First the learned potential PET-MAD-S 1.6 quenched them from the melt at about 60 K/ps, with springs to keep hot anions from pairing. r²SCAN then aged each by keeping whichever of over 100 local disturbances lowered it, and r²SCAN+rVV10 relaxed it to zero stress. Plain r²SCAN then relaxed its atoms once more. Each site is a random O atom of a cell. The film only relaxes about the defect, and isn't melted or annealed with it, so an impurity that was there during growth may be bonded otherwise. Our plane-wave PAW DFT code relaxed each charge at fixed volume and spin, first in r²SCAN (500 eV) from distorted starts and from the neighbouring charges' structures, and then in HSE06 (450 eV) from the best of those, at the k-point (¼, ¼, ¼), with Γ too for the band edges. Spin–orbit coupling and zero-point motion are left out. Charged cells have Kumagai and Oba's correction, and vertical levels that of Gake et al., both in our own code, with the film's dielectric constants from perturbation theory in r²SCAN, at Γ in one to three of its cells.", "known_error": "In our tests, mostly on vacancies, H and main-group guests in oxides and nitrides, a site's thermodynamic level in HSE06 moved by 0.05 eV in VASP at the same structures (root mean square), by 0.2 in a cell four times as large, and by 0.2 with 60% more starts, which moved a mean of six sites by 0.1. Most hardly moved, and a few by 1 eV or more. Those starts moved HSE06's vertical levels by 0.4 eV, and formation energies in both HSE06 and r²SCAN by 0.2, apart from two sites in Si₃N₄. Where we compared them, HSE06's gaps of such cells lay from about 1.5 eV under measured ones (SiO₂ and AlN) to about 1 over (Nb₂O₅), so whether a level near an edge is in a real film's gap isn't settled.", "check_against_measurements": "In HSE06, eleven vertical levels in amorphous oxides were 0.9 eV from measured absorption, photoemission and detrapping energies (root mean square), which misses our bar of 0.6, though an absorption also has the attraction that these leave out. The error in a change was 1.2 eV, against 2.1 for predicting none. HSE06's thermodynamic levels in two silicate glasses failed against redox potentials in melts: under 80% of pairs were in order, and changes were worse than predicting none. A melt compensates each charge and these cells don't, and the errors follow the defect's charge, by about 1 eV for each unit.", "definitions": "A level is the Fermi level at which two relaxed charges are equal in energy, whatever barrier lies between them. A vertical level keeps the atoms of its first charge, and has no attraction between electron and hole. Each method's edges are its own highest filled and lowest empty levels of the same cell with nothing added. They can be tail states, and they and the film's own traps can lie on the miscoordinated atoms that a fast quench leaves. U is the level at which a charge gains an electron less that at which it loses one. It is given only at sites where every carrier is on or beside the defect, so its mean needn't be the difference of the mean levels. A carrier counts as spread if under about half of it lies in a sphere of 15 atoms' volume. So small a cell can't hold a shallow, hydrogen-like state. A state with no unpaired electron is spin-restricted. Each method has its own state of each charge, which is the lowest that it found, except that one with a spread carrier has to be 0.7 eV lower to count, and one with a carrier trapped elsewhere 0.5 eV. Charges that weren't tried can be lower, as the film itself can trap further carriers. A bond is any contact within 0.45 Å of the covalent radii's sum that no third atom bridges at over 80°. Formation energies have the Fermi level at the method's own valence edge, and exchange atoms with N₂ molecules and O₂ molecules. They leave out what the glass itself gained, where undoing the defect shows a gain. An atom's spin or share is that in its Voronoi cell.", "charges_tried": ["+1", "0", "−1"], "site": "1 of 6", "place_angstrom": [9.94, 3.93, 10.55], "bonds_of_the_O_that_was_there_in_r2scan": "Sn at 2.00, Sn at 2.02 Å", "the_host_cells_atoms_by_number_of_bonds_in_r2scan": {"O": {"2": 1, "3": 37, "4": 25}, "Sn": {"4": 1, "5": 3, "6": 17}, "Zn": {"4": 13, "5": 8}}, "structure_before_relaxing_made_from_the_r2scan_host": {"lattice_angstrom": [[10.799, 0.252, 0.291], [0.252, 10.941, -0.074], [0.291, -0.074, 10.643]], "positions_angstrom": {"O1": [6.51, 0.92, 1.59], "O2": [8.51, 8.46, 8.79], "O3": [3.35, 7.03, 10.05], "O4": [1.83, 7.25, 5.17], "O5": [8.7, 5.5, 8.69], "O6": [9.95, 6.02, 1.6], "O7": [6.91, 10.3, 9.82], "O8": [4.83, 1.74, 10.33], "O9": [7.88, 2.51, 9.58], "O10": [3.38, 1.54, 7.78], "O11": [5.25, 3.6, 7.55], "O12": [9.6, 1.03, 5.96], "O13": [0.93, 9.76, 4.57], "O14": [3.6, 4.59, 0.73], "O15": [1.62, 7.01, 1.68], "O16": [7.92, 3.6, 6.75], "O17": [5.85, 6.64, 6.92], "O18": [7.98, 9.49, 5.99], "O19": [0.37, 5.46, 3.86], "O20": [3.72, 10.07, 10.21], "O21": [7.04, 3.66, 1.33], "O22": [10.04, 3.41, 4.67], "O23": [1.67, 1.72, 10.28], "O24": [6.2, 4.75, 9.78], "O25": [8.6, 6.66, 6.14], "O26": [9.25, 11.02, 8.39], "O27": [8.6, 8.75, 1.28], "O28": [1.96, 3.29, 6.01], "O29": [10.8, 5.48, 7.01], "O30": [9.49, 2.58, 2.19], "O31": [4.8, 1.53, 5.27], "O32": [3.15, 5.47, 6.84], "O33": [3.21, 10.28, 5.42], "O34": [1.3, 3.38, 1.96], "O35": [5.71, 9.14, 1.21], "O36": [1.4, 10.39, 7.95], "O37": [10.59, 8.8, 6.87], "O38": [5.91, 4.59, 4.98], "O39": [3.18, 5.03, 4.1], "O40": [9.2, 10.91, 3.46], "O41": [5.79, 10.15, 3.89], "O42": [6.98, 7.64, 3.64], "O43": [5.98, 7.48, 9.57], "O44": [0.38, 8.91, 0.02], "O45": [1.98, 4.32, 9.0], "O46": [11.11, 6.68, 9.24], "O47": [5.64, 9.64, 7.41], "O48": [2.97, 8.11, 7.64], "O49": [1.06, 10.74, 1.96], "O50": [4.67, 7.82, 4.86], "O51": [1.94, 1.51, 4.16], "O52": [9.42, 0.45, 0.53], "O53": [4.78, 3.0, 2.86], "O54": [8.41, 5.19, 3.49], "O55": [4.76, 6.61, 2.02], "O56": [3.22, 8.94, 2.57], "O57": [7.09, 2.25, 4.18], "O58": [9.94, 8.42, 3.5], "O59": [6.85, 1.24, 7.35], "O60": [3.83, 0.55, 2.27], "O61": [10.58, 2.77, 7.88], "O62": [7.37, 6.58, 0.84], "Sn63": [2.48, 10.59, 3.38], "Sn64": [10.82, 4.52, 8.84], "Sn65": [9.68, 7.17, 7.73], "Sn66": [8.8, 1.93, 7.72], "Sn67": [8.12, 4.8, 10.51], "Sn68": [9.74, 9.96, 5.19], "Sn69": [7.51, 10.16, 7.87], "Sn70": [2.51, 0.41, 9.1], "Sn71": [6.2, 2.79, 5.97], "Sn72": [8.1, 1.92, 0.8], "Sn73": [10.1, 9.98, 1.9], "Sn74": [10.3, 4.42, 2.87], "Sn75": [1.59, 5.22, 5.44], "Sn76": [5.09, 10.94, 0.46], "Sn77": [5.5, 1.13, 3.38], "Sn78": [1.82, 8.97, 6.3], "Sn79": [7.45, 8.41, 10.55], "Sn80": [4.7, 6.2, 0.04], "Sn81": [5.17, 8.38, 2.98], "Sn82": [8.53, 7.08, 2.59], "Sn83": [4.56, 5.96, 5.49], "Zn84": [5.11, 9.93, 5.66], "Zn85": [2.45, 8.61, 0.64], "Zn86": [6.69, 4.13, 3.25], "Zn87": [0.41, 2.14, 5.58], "Zn88": [4.82, 8.05, 8.12], "Zn89": [9.0, 1.83, 4.1], "Zn90": [2.35, 6.45, 8.49], "Zn91": [0.93, 7.38, 3.45], "Zn92": [10.67, 10.22, 9.44], "Zn93": [3.22, 3.55, 7.62], "Zn94": [0.45, 1.55, 1.29], "Zn95": [11.11, 7.16, 0.51], "Zn96": [2.97, 1.35, 5.91], "Zn97": [5.0, 3.22, 0.96], "Zn98": [6.78, 5.19, 7.82], "Zn99": [5.9, 2.32, 8.89], "Zn100": [7.08, 7.7, 5.61], "Zn101": [2.95, 5.79, 2.3], "Zn102": [2.87, 3.06, 3.32], "Zn103": [9.0, 4.88, 5.54], "Zn104": [2.08, 3.57, 0.09], "N105": [9.94, 3.93, 10.55]}}, "gap_in_hse06_ev": 2.4, "gap_in_r2scan_ev": 1.2, "levels": [{"charges": "+1/0", "above_valence_edge_in_hse06_ev": 2.26, "below_conduction_edge_in_hse06_ev": 0.15, "above_valence_edge_in_r2scan_ev": 1.1}, {"charges": "0/−1", "above_valence_edge_in_hse06_ev": 1.79, "below_conduction_edge_in_hse06_ev": 0.61, "above_valence_edge_in_r2scan_ev": 0.94}, {"charges": "+1/−1", "above_valence_edge_in_hse06_ev": 2.02, "below_conduction_edge_in_hse06_ev": 0.38, "above_valence_edge_in_r2scan_ev": 1.02}], "vertical_levels": [{"from_charge": "0", "to_charge": "−1", "above_valence_edge_in_hse06_ev": 2.9, "below_conduction_edge_in_hse06_ev": -0.49, "notes_on_hse06": ["Here it lies within the conduction band."]}, {"from_charge": "−1", "to_charge": "0", "above_valence_edge_in_hse06_ev": 0.66, "below_conduction_edge_in_hse06_ev": 1.75}], "u_by_charge_in_hse06_ev": {"0": -0.47}, "states_in_hse06": [{"charge": "+1", "unpaired_electrons": 0, "carriers": "on or beside the defect", "lowest_of_the_charges_tried_at_fermi_levels": "below 2.02 eV", "formation_energy_in_hse06_ev": 2.24, "formation_energy_in_r2scan_ev": 3.31, "correction_included_in_hse06_ev": 0.08, "bonds_of_the_added_N": "O at 1.46, Sn at 2.08, Sn at 2.09 Å", "new_bonds_between_anions": ["O6–N105 at 1.46 Å"], "other_minima": [{"uncorrected_energy_over_this_in_hse06_ev": 0.35, "unpaired_electrons": 0}], "unpaired_electrons_tried_in_either_method": [0, 2], "starts": {"HSE06": 2, "r²SCAN": 15}, "largest_force_ev_per_angstrom": 0.006, "relaxed_positions_of_atoms_that_moved_over_0.15_angstrom": {"O6": [10.36, 5.45, 1.07], "O9": [8.22, 2.67, 9.7], "O19": [0.49, 5.39, 3.79], "O25": [8.73, 6.71, 6.04], "O34": [1.35, 3.23, 1.98], "O54": [8.58, 5.27, 3.19], "O58": [9.97, 8.28, 3.26], "O62": [7.51, 6.6, 0.77], "Sn68": [9.78, 10.08, 5.35], "Zn95": [11.29, 7.15, 0.4], "Zn99": [5.36, 1.97, 8.55], "Zn103": [9.14, 4.87, 5.7], "N105": [10.09, 4.4, 10.79]}}, {"charge": "0", "unpaired_electrons": 1, "carriers": "on or beside the defect", "formation_energy_in_hse06_ev": 4.5, "formation_energy_in_r2scan_ev": 4.41, "bonds_of_the_added_N": "Sn at 2.07, Sn at 2.09, Sn at 2.49 Å", "atoms_with_most_spin": [{"atom": "N105", "spin": 0.87}], "unpaired_electrons_tried_in_either_method": [1], "starts": {"HSE06": 1, "r²SCAN": 12}, "largest_force_ev_per_angstrom": 0.024, "relaxed_positions_of_atoms_that_moved_over_0.15_angstrom": {"N105": [9.82, 3.77, 10.51]}}, {"charge": "−1", "unpaired_electrons": 0, "lowest_of_the_charges_tried_at_fermi_levels": "above 2.02 eV", "formation_energy_in_hse06_ev": 6.29, "formation_energy_in_r2scan_ev": 5.35, "correction_included_in_hse06_ev": 0.1, "bonds_of_the_added_N": "Sn at 2.03, Sn at 2.05, Sn at 2.27 Å", "unpaired_electrons_tried_in_either_method": [0], "starts": {"HSE06": 1, "r²SCAN": 8}, "largest_force_ev_per_angstrom": 0.016, "relaxed_positions_of_atoms_that_moved_over_0.15_angstrom": {"O9": [7.75, 2.38, 9.47], "Sn72": [8.25, 2.13, 0.68], "Zn84": [5.15, 10.14, 5.65], "N105": [9.8, 3.81, 10.62]}}]}